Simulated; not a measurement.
{"formula": "BaNi2Ge", "space_group": "R-3m", "property": "optical response and colour of a metal", "method": {"name": "r²SCAN", "program": "dft", "known_error": "In our tests on 21 metals, its reflectance near 633 nm missed the measured one by 4 percentage points in the median, but by 19 to 28 in copper, TiN and AuAl₂, and in an earlier test by 38 in VN."}, "notes": ["The spectrum is that of independent particles, without local fields or spin–orbit coupling. The free electrons' damping isn't calculated, but taken as 0.1 eV. The transitions between bands are smeared by 0.1 eV, and their lifetimes, which would smooth peaks and dips, are left out.", "A reflectance is a flat surface's at normal incidence, and the colour is that of its mirror reflection in daylight. They and ε are means over polarisations. The film is free-standing and has that mean ε, and the sunlight is AM1.5G. The sphere is far smaller than the wavelength, and a value for a range is a mean over photon energy.", "The lowest plasmon is taken as the first energy at which ε₁ rises through zero with an ε₂ under 2, or under 5 if that zero is sharp. The strongest peak of energy loss can lie far higher. Over 8 eV ε₁ often grazes zero, so the plasmon can be many eV wide, and another zero could have counted. Its energy hasn't been tested against measurement."], "values": {"unscreened_plasma_energy_of_free_electrons_eV": 4.92, "least_unscreened_plasma_energy_over_polarisations_eV": 1.66, "polarisation_of_plasmon_and_onset": "across c", "lowest_plasmon_eV": 10.89, "interband_onset_eV": null, "reflectance_percent": {"450 nm": 45, "550 nm": 47, "633 nm": 50, "650 nm": 51}, "permittivity_at_633_nm": {"ε1": -1.2, "ε2": 13}, "interband_ε2": {"0.5 eV": 5.8, "0.75 eV": 10, "1 eV": 11, "1.25 eV": 13, "1.5 eV": 13, "2 eV": 13, "3 eV": 7.3, "5 eV": 5.0}, "plasmonic_quality_−ε1/ε2_at_633_nm": 0.09, "colour_CIELAB": {"L*": 74, "a*": 1, "b*": 2, "C*": 3}, "sunlight_absorbed_by_an_opaque_piece_percent": 46, "daylight_through_a_10_nm_film_percent": 37, "width_of_hyperbolic_range_eV": 0.79, "absorption_of_a_small_sphere_in_water_um2_per_um3": {"400 to 700 nm": 25, "700 to 1350 nm": 7.5}, "mean_interband_ε2_from_800_to_2500_nm": 11}, "structure": {"cell": {"a": 4.128, "c": 16.642}, "sites": [["Ba", "3a", 0, 0, 0], ["Ni", "6c", 0, 0, 0.1865], ["Ge", "3b", 0, 0, 0.5]], "relaxed_in": "r²SCAN", "starting_structure": "a calculated one from the Alexandria database"}, "ground_state": {"method": "r²SCAN", "program": "dft", "energy_above_hull_meV_per_atom": 36, "magnetic_order": "none"}, "notes_on_the_results": {"notes": ["The free electrons' plasma energy is 4.92 eV (5.9 across c and 1.7 along c). The plasmon is given for light polarised across c, where the crystal conducts best. That polarisation's ε₁ first rises through zero at 3.54 eV, but with an ε₂ of 4.4 that is too damped to count as a plasmon. With such a loss a zero counts only if its width is under a fifth of its energy, and this one's width is 1.20 eV. The lowest zero that is sharp, or has little loss, is the plasmon at 10.89 eV.", "Up to 8 eV, the mean ε₂ of the transitions between bands has local peaks of 14 at 1.8 eV and 6.9 at 7.0 eV. For light polarised across c, the ε₂ of the transitions between bands is already over 1 at 0.3 eV, the lowest energy that is looked at, so no onset is given. A clear window, in which it stays under 1 just above the plasmon, is looked for only where the plasmon lies under 5 eV.", "At 633 nm, by axis, ε is −3.0 + 11i across c and 2.4 + 17i along c.", "The absorption of a small sphere of it in water has no strong, clear peak between 0.5 and 5 eV, but rises to 55 μm² per μm³ by 5 eV. The sphere's plasmon needs ε₁ near −3.5 and a small ε₂.", "From 0.43 eV to 1.22 eV the crystal is hyperbolic: ε₁ is negative for one polarisation and positive for another, and in both larger in size than ε₂. The loss matters least at 0.71 eV, where ε is −51 + 22i across c and 15 + 6.5i along c. Its lower end is set by the positive ε₁, and just beyond it ε is 5.9 + 6.3i along c. Its upper end is set by the negative ε₁, and just beyond it ε is −14 + 14i across c.", "The remaining notes are on the crystal's structure and ground state.", "Another structure of this formula, one from Alexandria in space group Pmmn, lies 17 meV per atom below the crystal."]}, "run_times": {"this_property": ["r²SCAN single point with independent-particle optics (4 atoms, 864 k-points, 71 bands, k·p interpolation between the k-points): 38 s on 4 vCPUs (AMD EPYC)."]}}